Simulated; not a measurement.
{"formula": "Cs3PrNd2Te6", "space_group": "C2/m", "property": "refractive index and optical absorption", "method": {"name": "r²SCAN+rVV10 by independent particles, moved to HSE06's gap, without excitons, local fields, phonons or spin–orbit coupling", "program": "our DFT code", "known_error": "We have no test with 4f electrons held in the core, and in our tests on 54 other crystals with direct gaps over 1.2 eV, it missed the refractive index measured below the gap by 3% on average."}, "notes": ["If p, d or f levels of Te form a band edge, spin–orbit coupling mixes them, which can brighten a weak or forbidden transition, though not one that parity forbids. The 4f electrons of Pr and Nd are held in the core, so every transition from or to them is missing, and the real crystal can absorb light below these onsets.", "The onsets share the error of HSE06's gap. In our tests on six semiconductors with 4f electrons in the core, HSE06's gap was narrower than the measured one, mostly an edge of absorption, by 0.35 eV on average and by up to 0.6.", "Coordinates of k are in the reciprocal axes of the conventional cell.", "The remaining notes are on the crystal's structure and ground state.", "Pr and Nd are calculated as trivalent, with their 4f electrons held in the core, so those moments and levels are left out. Their PAW files are pslibrary's, regenerated with an added f projector that was set by agreement with VASP.", "The gap in r²SCAN+rVV10 is typically 20 to 30% too narrow, by our tests.", "With spin–orbit coupling a gap in r²SCAN+rVV10 is usually too narrow, so it needn't be nearer the real one than the gap without.", "The ground state's values with spin–orbit coupling are our DFT code's without it, plus the changes that VASP finds in r²SCAN, since our DFT code can't add it with our PAW files that hold 4f electrons in the core."], "caution": "Some of these results are doubtful; see the notes after them.", "values": {"refractive_index_at_long_wavelengths": 2.48, "electronic_permittivity": 6.13, "refractive_index_at_589_nm": 2.81, "refractive_index_at_589_nm_by_polarisation": {"perpendicular to the ab plane": 2.64, "along a": 2.9, "along b": 2.9}, "birefringence_at_long_wavelengths": 0.133, "birefringence_at_589_nm": 0.263, "abbe_number": null, "onset_of_direct_absorption_at_1_per_μm_eV": 2.58, "onset_above_band_gap_eV": 0.69, "onset_of_direct_absorption_at_10_per_μm_eV": 2.69, "direct_absorption_at_589_nm_per_μm": 0, "efficiency_of_an_ideal_solar_cell_0.5_μm_thick_by_direct_absorption_percent": 7.7}, "structure": {"cell": {"a": 8.027, "b": 13.903, "c": 9.277, "beta": 106.76}, "sites": [["Cs", "2a", 0, 0, 0], ["Cs", "4g", 0, 0.334, 0], ["Pr", "2d", 0, 0.5, 0.5], ["Nd", "4h", 0, 0.1667, 0.5], ["Te", "4i", 0.2307, 0, 0.6975], ["Te", "8j", 0.2335, 0.3324, 0.6978]], "relaxed_in": "r²SCAN+rVV10", "starting_structure": "a calculated one from the Alexandria database"}, "ground_state": {"method": "r²SCAN+rVV10", "program": "our DFT code", "energy_above_hull_meV_per_atom": 0, "magnetic_order_without_4f_moments": "none"}, "notes_on_the_results": {"notes": ["Every transition is moved up by 0.42 eV, which makes the least direct gap 2.41 eV, as in HSE06. The band gap in HSE06 is 1.89 eV, and without phonons nothing is absorbed between the two.", "The transition across r²SCAN+rVV10's least direct gap, at a point near k = (0.5, 0.33, −0.45), is forbidden or nearly so: its Kane energy 2|p|²/m is under 0.01 eV. The first transition at that point whose mean Kane energy is 1 eV or more lies 0.25 eV higher.", "The polarisations' onsets lie close together: their spread, from where one reaches 1 per μm to where all do, is 0.07 eV.", "Up to 9 eV, the mean ε₂, smoothed by 0.1 eV, has peaks of 9.9 at 3.1 eV and 8.9 at 5.1 eV.", "The mean index rises by 0.5739 from 656 to 486 nm, for an Abbe number of 3.2, which doesn't count, since the crystal absorbs at or near those wavelengths.", "Sunlight (AM1.5G) offers 17.3 mA/cm² above the band gap of 1.89 eV, of which a film 500 nm thick on a mirror, with no reflection at its front, absorbs 5.4 by direct transitions. With only the radiative loss of a perfect absorber with that gap, a film's efficiency would be 7.7%. With so indirect a gap a real film also absorbs with a phonon's help, as silicon does, and could be far more efficient.", "Spin–orbit coupling, which is left out, narrows the least direct gap by an estimated 0.12 eV, and may move the onsets by as much.", "The remaining notes are on the crystal's structure and ground state.", "The ground state's band edges weren't searched for again with spin–orbit coupling, so its gap with that may be too wide."]}, "run_times": {"this_property": ["Our DFT code, HSE06 single point with band energies (12 atoms, 3×3×3 k-mesh, bands at 7 k-points): 5.9 min on 16 vCPUs (Intel Xeon).", "Our DFT code, r²SCAN+rVV10 single point with independent-particle optics (12 atoms, 32 k-points, 16-point k-mesh for the optics, 176 bands, k·p interpolation between the k-points): 4.3 min on 4 vCPUs (Intel Xeon).", "Our DFT code, r²SCAN+rVV10 single point with independent-particle optics (12 atoms, 32 k-points, 1 k-point for the optics, 42 empty bands): 70 s on 4 vCPUs (Intel Xeon).", "Together these used 1.9 vCPU-hours."]}}